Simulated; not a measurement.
{"formula": "Nb4GeC2N", "space_group": "P-6m2", "property": "electric field gradients and quadrupole couplings", "method": {"name": "r²SCAN", "program": "dft", "known_error": "In our tests on 74 crystals, 83 quadrupole couplings of various elements lay typically 10% from the measured ones, and within 25% four times in five, though small ones can be far off."}, "notes": ["The gradients are for atoms at rest. Vzz is the tensor's principal value of largest size. A coupling is the size of eQVzz/h, for the isotope's tabulated quadrupole moment Q (Stone, IAEA, INDC(NDS)-0833, 2021). A site's number counts its element's sites in the structure's order."], "caution": "Some of these results are doubtful; see the notes after them.", "values": {"sites": {"Nb1": {"Vzz_1e21_V_per_m2": -2.15, "asymmetry": 0.0, "Vzz_axis": "along c", "isotope": "93Nb", "quadrupole_coupling_size_MHz": 16.6, "highest_NQR_line_MHz": 2.77}, "Nb2": {"Vzz_1e21_V_per_m2": 2.5, "asymmetry": 0.0, "Vzz_axis": "along c", "isotope": "93Nb", "quadrupole_coupling_size_MHz": 19.3, "highest_NQR_line_MHz": 3.22}, "Ge": {"Vzz_1e21_V_per_m2": -16.7, "asymmetry": 0.0, "isotope": "73Ge", "quadrupole_coupling_size_MHz": 78.9, "highest_NQR_line_MHz": 13.2}, "C": {"Vzz_1e21_V_per_m2": 0.33, "asymmetry": 0.0}, "N": {"Vzz_1e21_V_per_m2": -0.32, "asymmetry": 0.0, "isotope": "14N", "quadrupole_coupling_size_MHz": 0.159, "highest_NQR_line_MHz": 0.119}}}, "structure": {"cell": {"a": 3.173, "c": 11.752}, "sites": [["Nb", "2g", 0, 0, 0.3778], ["Nb", "2h", "1/3", "2/3", 0.1772], ["Ge", "1a", 0, 0, 0], ["C", "2i", "2/3", "1/3", 0.2749], ["N", "1d", "1/3", "2/3", 0.5]], "relaxed_in": "r²SCAN", "starting_structure": "a calculated one from the Open Quantum Materials Database"}, "ground_state": {"method": "r²SCAN", "program": "dft", "energy_above_hull_meV_per_atom": 65, "magnetic_order": "none"}, "notes_on_the_results": {"notes": ["By Löwdin's projections, Nb1's d orbitals hold 3.90 electrons, and dxy + dx²−y² − (dxz + dyz)/2 − dz² is −0.03, with z along the axis of Vzz; Nb2's d orbitals hold 4.18 electrons, and dxy + dx²−y² − (dxz + dyz)/2 − dz² is +0.01, with z along the axis of Vzz. These counts move charge from anions to cations, so they compare only between sites with like neighbours, and to about 0.03 electron. A positive imbalance makes Vzz more positive, but uneven p orbitals, which aren't counted, often outweigh it.", "At Ge, C and N, a coarser mesh of k-points may change the gradient by up to a quarter, or by 0.04 × 10²¹ V/m² where it is small."]}, "run_times": {"this_property": ["r²SCAN single point with electric field gradients (8 atoms, 4,732 k-points): 17 s on 16 vCPUs (AMD EPYC).", "r²SCAN single point with electric field gradients (8 atoms, 2,400 k-points): 20 s on 4 vCPUs (AMD EPYC).", "r²SCAN single point (8 atoms, 1,280 k-points): 18 s on 4 vCPUs (AMD EPYC).", "Together these used 7.1 vCPU-minutes."]}}